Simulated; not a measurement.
{"formula": "Fe2GeO4", "space_group": "I4_1/a", "property": "surface energy and band edges", "of": {"face": "(1 0 1)", "termination": "half a plane of Fe, with Ge at 0.61 Å beneath it as cut"}, "method": {"name": "r²SCAN+U (U = 2.5 eV on Fe) on a slab", "program": "dft"}, "notes": ["Those differ slightly, which adds to the error of any difference between the runs, and can by itself fail a check.", "The cut leaves half of one plane on each side, and a face that ends in a whole plane can have very different values.", "The cut breaks 9.7 Fe–O (2.10 to 2.16 Å) and 6.5 Ge–O (1.78 Å) bonds per nm², for the two new faces together.", "In the slab, the orbitals that have a U started from the crystal's own filling. The free atoms were slightly shaken. The outer ions' other fillings weren't searched, and one may lie lower.", "The slab is bare and stoichiometric. A learned potential (PET-OMat) chose its cut and starting positions, from which r²SCAN+U relaxed it.", "The remaining notes are on the crystal's structure and ground state.", "In our tests on oxides, the gap in r²SCAN with a U missed measured ones by 0.5 eV on average, and was about as often too wide as too narrow.", "r²SCAN+U can choose the wrong magnetic order, or give one to a crystal that really has none.", "With a U, an order of the d orbitals can distort a crystal far more than it really does."], "caution": "Some of these results are doubtful; see the notes after them.", "structure": {"origin_choice": 2, "cell": {"a": 5.953, "c": 8.469}, "sites": [["Fe", "8c", 0, 0, 0], ["Ge", "4b", 0, 0.25, 0.625], ["O", "16f", 0.0054, 0.0062, 0.7463]], "relaxed_in": "r²SCAN+U (U = 2.5 eV on Fe)", "starting_structure": "a measured one from the Crystallography Open Database", "slab": {"atoms": 84, "thickness_A": 14.6, "surface_cell": {"a": 5.97, "b": 10.31, "gamma": 89.8}}}, "values": {"surface_energy_J_per_m2": null, "ionisation_energy_eV": null, "electron_affinity_eV": null}, "ground_state": {"method": "r²SCAN+U", "program": "dft", "energy_above_hull_meV_per_atom": 0, "magnetic_order": "antiferromagnetic"}, "notes_on_the_results": {"notes": ["The slab, or the cell that it's set against, may not have kept the crystal's state of spins and orbitals. So its figures are unreliable, and none is given as a value.", "The remaining notes are on the crystal's structure and ground state.", "The crystal's structure is within 0.1 Å of space group Fd-3m.", "The crystal's relaxation began in space group Fd-3m with 14 atoms in the primitive cell, and didn't keep that symmetry.", "Learned potentials relaxed some other structures of this formula and put them higher, and DFT didn't calculate them, so one may still be lower.", "The lowest calculated mixture of competing phases rests on the fitted energy of Fe, with which that metal's compounds are usually off by 0.1 eV for each of its atoms, and seldom by over 0.3. Alloys and other metal-rich compounds of Fe are left out in r²SCAN+U, and one of them might lower the mixture."], "on_the_method": {"known_error": "None applies, since it gives no value."}}, "run_times": {"this_property": ["The learned potential PET-OMat, first guess at the structure, which DFT may not use (28 atoms): 8 s on 4 vCPUs (Intel Xeon).", "The learned potential PET-OMat, screening and relaxations of candidate slabs, 4 runs: from 91 s (at most 96 atoms, 1 face) to 7.9 min (at most 200 atoms, 7 faces) on 16 vCPUs (AMD EPYC), summing to 16 min.", "r²SCAN+U single point, 28 runs (spin-polarised): from 18 s (28 atoms, 54 k-points) to 31 min (140 atoms, 8 k-points, cell with vacuum) on 16 vCPUs (AMD EPYC), summing to 2.7 h.", "r²SCAN+U single point, 2 runs (140 atoms, spin-polarised, cell with vacuum): 63 min (49 k-points) and 1.9 h (60 k-points) on 32 vCPUs.", "r²SCAN+U relaxation in a fixed cell, 16 runs (spin-polarised): from 84 s (28 atoms, 40 k-points, 5 steps) to 23 min (84 atoms, 6 k-points, cell with vacuum, 13 steps) on 16 vCPUs (AMD EPYC), summing to 2.6 h.", "r²SCAN+U single point with band energies, 6 runs (spin-polarised): from 15 s (28 atoms, 30 k-points, bands at 1 k-point) to 20 min (140 atoms, 16 k-points, bands at 20 k-points, cell with vacuum) on 16 vCPUs (AMD EPYC), summing to 62 min.", "HSE06 single point with band energies (28 atoms, 30 k-points, bands at 3 k-points, spin-polarised): 2.8 min on 16 vCPUs (AMD EPYC).", "PBEsol+U single point, 2 runs (28 atoms, 8 k-points, spin-polarised): 8 to 13 s each on 4 vCPUs (Intel Xeon).", "PBEsol+U search for the lowest filling of the orbitals (28 atoms, 8 k-points, spin-polarised, light settings): 75 s on 4 vCPUs (Intel Xeon).", "HSE06 single point with band energies (28 atoms, 30 k-points, bands at 3 k-points, spin-polarised): 12 min on 16 vCPUs (AMD EPYC).", "HSE06 single point, with its SCF unconverged, 2 runs (84 atoms, 4 k-points, spin-polarised, cell with vacuum): 24 to 35 min each on 32 vCPUs (AMD EPYC).", "HSE06 single point, with its SCF unconverged, 4 runs (56 atoms, 9 k-points, spin-polarised, cell with vacuum): 9.7 to 21 min each on 16 vCPUs (AMD EPYC), summing to 61 min.", "r²SCAN+U single point (84 atoms, 100 k-points, spin-polarised, cell with vacuum): 3.4 h on 32 vCPUs (Intel Xeon).", "Together these used 358 vCPU-hours.", "These runs were for 7 cuts of its faces together."]}}